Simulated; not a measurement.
{"material": "amorphous SiO₂/largely crystalline HfO₂ with an oxide layer of Ac", "family": "dipole layers between amorphous silica and largely crystalline hafnia", "design": {"dopant": "Ac", "codopant": null, "share": 50}, "added_cations_1e14_per_cm2": {"Ac": 7.26}, "method": "Learned potentials made this structure. NEP89 quenched the two films, and PET-MAD relaxed them, and then, with every mass set to 25 u, melted the middle of the stack at 5000 K, held it at 3200 K for 4.5 ps, cooled it to 1400 K in 9 ps and then to 100 K, and relaxed it. r²SCAN at 500 eV (PAW, Γ point, dipole correction) then relaxed it for up to 12 steps, towards 0.12 eV/Å. Atoms tagged 0 stayed where the potentials put them, and those tagged 2 moved as one body. The undoped stacks' and crystalline oxides' values were calculated beforehand in the DFT code, with the same PAW files. A threshold shift is the vacuum step of a blank, which is the same stack with a layer of HfO₂, less this stack's.", "check_against_measurements": "This method missed its check: for six elements, differences between mean shifts were 0.32 V off, where 0.25 was allowed and predicting no change gives 0.44. That supports a large change's direction, and not its size. The other quantities are unchecked. No measured shift was compared for Ac.", "limits": "There is no silicon channel, gate metal or fixed charge, and the layer was put at the interface by hand. The potentials have no explicit long-range electrostatics. PET-MAD's energies favour large dipoles more than r²SCAN's do, so it probably exaggerates differences between layers. The slab's free faces can set its gap. The melt's height is fixed by an assumed volume for each oxide, which the added thickness mostly repeats.", "note": "This is one small glass. Its step scatters from glass to glass by 0.6 to 1.2 V, depending on the layer, so only the mean of many is a prediction. A state's shares are as the DFT code divides it among the atoms, and another division would give other shares.", "zero_of_the_shifts": "The blank only adds HfO₂ to HfO₂, which should shift nothing, yet its vacuum step lies 0.26 ± 0.05 V from that of the stack with no layer, for an unknown cause. So the zero of these shifts is unsure by about that much, and those from the blank were mostly more negative than the measured ones.", "threshold_shift_of_all_cells_V": {"mean": -0.705, "standard_error": 0.076, "cells": 128, "mean_from_the_stack_with_no_layer": -0.44}, "r2SCAN": {"vacuum_step_hafnia_less_silica_eV": -1.036, "slab_gap_eV": 3.828, "highest_filled_state_shares": {"O": 0.96, "Si": 0.01, "Hf": 0.0, "Ac": 0.03}, "lowest_empty_state_shares": {"O": 0.39, "Si": 0.0, "Hf": 0.61, "Ac": 0.0}, "threshold_shift_V": 0.269, "largest_force_left_eV_per_angstrom": 0.115, "dopants": {"Ac": {"effective_coordination_number": 4.98, "oxygen_bond_angstrom": 2.517, "share_of_its_oxygens_on_Si": 0.54, "share_of_its_oxygens_on_Hf": 0.43}}, "Si_O_Si_bridges": 42, "oxygens_on_one_Si": 12, "O_O_bonds": 0}, "structure_from_the_learned_potentials": {"cell_angstrom": [10.5, 10.5, 30.0], "elements": "O Si Si O O Si Si O O Si O O O O O O Si Si O O O O O Si O O O O O Si O O Si Si Si O O O O O Si O Si O O Si O Si O O O O O O Si Si Si O Si O Si O O O O O Si Si Si O O O O O Hf O O O O O Hf O Hf O Hf O O O O Hf O O O O O Hf O Hf Hf O Hf O O Hf Hf O O O O Hf O O Hf O O Hf Hf O Hf Hf O Hf Hf O O O Hf O O O O Hf O Hf O O Hf Hf O O O O O O O Ac Ac O Ac O O O O O Ac Ac Ac O O O Ac O Ac O", "tags": "10001001011011011111001100001111101001110010110010011001110010110010011122221221212122121122222112222121121211221221121211111121211221122211111111111111111111111111", "positions_angstrom": [[1.37, 4.978, 9.974], [0.858, 0.258, 6.571], [0.683, 7.931, 6.223], [0.767, 7.976, 7.853], [1.894, 2.914, 13.7], [5.648, 7.048, 6.478], [1.409, 3.101, 6.636], [6.356, 8.308, 12.286], [6.904, 7.275, 5.425], [3.847, 0.192, 10.93], [0.108, 1.192, 12.477], [8.52, 2.298, 8.098], [6.899, 2.216, 13.062], [9.789, 2.737, 14.419], [2.857, 6.079, 7.943], [4.059, 9.08, 10.804], [6.865, 8.474, 13.86], [6.752, 1.3, 11.775], [10.021, 6.163, 11.066], [2.423, 0.209, 11.752], [10.346, 3.455, 6.378], [1.143, 9.414, 5.689], [5.133, 0.858, 11.696], [0.994, 0.768, 11.175], [4.306, 6.373, 5.822], [8.108, 4.556, 6.877], [7.948, 8.412, 7.51], [8.141, 2.042, 5.625], [1.41, 2.196, 10.516], [8.065, 2.966, 9.488], [7.618, 5.658, 11.843], [1.791, 8.319, 9.991], [7.148, 9.037, 11.065], [8.178, 8.204, 5.889], [0.391, 2.676, 13.242], [1.36, 10.481, 8.094], [1.685, 6.778, 5.695], [3.576, 1.178, 9.613], [6.512, 9.323, 9.577], [2.368, 7.468, 12.456], [8.206, 0.493, 6.179], [6.148, 6.028, 7.626], [0.02, 4.632, 10.772], [6.993, 0.261, 7.274], [5.848, 9.515, 14.633], [2.974, 7.833, 11.005], [1.627, 2.932, 8.223], [8.802, 3.104, 6.702], [0.207, 10.157, 10.228], [5.395, 8.51, 7.207], [6.852, 3.969, 9.128], [9.394, 3.757, 10.005], [3.584, 6.433, 10.394], [9.749, 0.4, 6.693], [2.838, 5.842, 6.349], [2.612, 2.516, 9.449], [8.436, 6.446, 10.741], [8.46, 8.089, 10.868], [6.639, 9.308, 7.942], [1.596, 1.596, 6.003], [2.931, 2.142, 16.989], [2.412, 4.269, 6.063], [7.601, 10.415, 11.769], [7.365, 1.944, 10.453], [9.667, 7.594, 5.7], [8.064, 9.692, 5.184], [2.861, 5.358, 9.424], [0.899, 9.18, 8.944], [7.376, 5.182, 8.194], [8.242, 6.143, 9.16], [0.082, 3.961, 12.241], [3.549, 3.859, 9.576], [4.565, 6.556, 23.005], [4.235, 8.305, 24.816], [3.087, 10.056, 24.39], [7.044, 4.806, 24.769], [0.668, 4.885, 21.156], [9.488, 8.308, 24.813], [7.087, 10.059, 22.81], [3.063, 7.18, 18.844], [0.423, 1.306, 23.283], [0.629, 6.471, 19.006], [5.68, 4.805, 23.291], [5.776, 6.555, 19.154], [3.09, 3.055, 24.387], [1.792, 4.811, 24.766], [3.033, 4.816, 20.186], [7.093, 6.55, 22.808], [6.234, 8.339, 21.058], [7.197, 10.258, 20.743], [4.563, 3.056, 22.997], [4.561, 10.058, 23.005], [9.814, 6.559, 23.0], [1.79, 1.306, 24.756], [9.487, 4.811, 24.816], [2.13, 10.016, 20.71], [3.332, 8.302, 21.036], [8.343, 6.556, 24.393], [5.678, 1.308, 23.294], [9.485, 1.302, 24.811], [8.341, 3.057, 24.398], [3.463, 10.007, 19.091], [1.837, 3.06, 22.803], [1.987, 3.132, 20.602], [7.591, 2.716, 17.319], [7.093, 3.056, 22.811], [5.827, 1.339, 21.104], [9.813, 3.06, 23.008], [0.711, 1.209, 21.165], [10.021, 1.115, 19.484], [9.807, 10.056, 22.995], [7.046, 8.306, 24.761], [9.841, 4.916, 19.409], [1.837, 10.053, 22.802], [1.842, 6.555, 22.803], [6.966, 3.117, 20.735], [7.043, 6.37, 20.67], [4.232, 1.31, 24.815], [4.701, 8.321, 19.426], [3.089, 6.555, 24.391], [5.832, 4.749, 21.182], [4.555, 1.216, 19.233], [2.054, 6.603, 20.607], [0.366, 3.071, 19.36], [6.759, 3.55, 15.746], [2.866, 6.418, 16.071], [0.428, 4.81, 23.288], [7.212, 0.903, 16.294], [1.794, 8.308, 24.76], [8.73, 4.266, 17.885], [0.712, 8.298, 21.034], [8.341, 10.055, 24.392], [7.044, 1.31, 24.77], [10.064, 8.289, 19.106], [8.644, 6.899, 19.584], [4.234, 4.802, 24.81], [0.427, 8.309, 23.285], [5.676, 8.307, 23.291], [9.551, 8.807, 17.282], [6.162, 2.747, 18.819], [9.264, 1.526, 17.696], [6.045, 10.13, 19.1], [8.336, 1.603, 20.518], [3.203, 1.402, 20.76], [10.404, 6.113, 14.166], [5.452, 1.514, 14.834], [8.159, 4.901, 14.054], [4.871, 8.386, 17.362], [4.045, 5.198, 17.842], [3.048, 2.672, 18.588], [3.31, 3.458, 16.114], [6.942, 7.045, 14.649], [8.32, 4.615, 20.686], [1.021, 9.229, 14.89], [2.13, 5.302, 14.188], [10.473, 8.198, 13.085], [2.615, 8.724, 16.681], [1.69, 1.218, 16.593], [8.388, 9.104, 14.136], [4.3, 1.179, 17.077], [7.066, 8.998, 16.801], [0.838, 10.041, 19.062], [10.055, 0.481, 15.637], [8.88, 9.743, 19.9]]}, "structure_after_r2SCAN": {"cell_angstrom": [10.5, 10.5, 30.0], "elements": "O Si Si O O Si Si O O Si O O O O O O Si Si O O O O O Si O O O O O Si O O Si Si Si O O O O O Si O Si O O Si O Si O O O O O O Si Si Si O Si O Si O O O O O Si Si Si O O O O O Hf O O O O O Hf O Hf O Hf O O O O Hf O O O O O Hf O Hf Hf O Hf O O Hf Hf O O O O Hf O O Hf O O Hf Hf O Hf Hf O Hf Hf O O O Hf O O O O Hf O Hf O O Hf Hf O O O O O O O Ac Ac O Ac O O O O O Ac Ac Ac O O O Ac O Ac O", "tags": "10001001011011011111001100001111101001110010110010011001110010110010011122221221212122121122222112222121121211221221121211111121211221122211111111111111111111111111", "positions_angstrom": [[1.284, 5.058, 9.818], [0.858, 0.258, 6.571], [0.683, 7.931, 6.223], [0.767, 7.976, 7.853], [2.014, 2.74, 13.667], [5.648, 7.048, 6.478], [1.409, 3.101, 6.636], [6.176, 8.328, 12.201], [6.904, 7.275, 5.425], [3.816, 0.188, 10.884], [0.054, 1.247, 12.4], [8.52, 2.298, 8.098], [6.827, 1.986, 13.218], [9.806, 2.964, 14.245], [2.857, 6.079, 7.943], [4.013, 9.082, 10.752], [6.599, 8.567, 13.798], [6.729, 1.246, 11.825], [9.956, 6.141, 11.08], [2.392, 0.22, 11.705], [10.346, 3.455, 6.378], [1.143, 9.414, 5.689], [5.098, 0.846, 11.653], [0.961, 0.782, 11.137], [4.306, 6.373, 5.822], [8.108, 4.556, 6.877], [7.948, 8.412, 7.51], [8.141, 2.042, 5.625], [1.396, 2.188, 10.468], [8.062, 2.964, 9.522], [7.505, 5.626, 11.803], [1.769, 8.313, 9.971], [7.06, 9.001, 11.032], [8.178, 8.204, 5.889], [0.496, 2.682, 13.19], [1.36, 10.481, 8.094], [1.685, 6.778, 5.695], [3.573, 1.186, 9.568], [6.449, 9.3, 9.541], [2.259, 7.554, 12.449], [8.206, 0.493, 6.179], [6.148, 6.028, 7.626], [0.041, 4.655, 10.75], [6.993, 0.261, 7.274], [5.543, 9.646, 14.454], [2.923, 7.849, 11.023], [1.627, 2.932, 8.223], [8.802, 3.104, 6.702], [0.179, 10.144, 10.212], [5.395, 8.51, 7.207], [6.852, 3.969, 9.128], [9.399, 3.727, 10.058], [3.532, 6.439, 10.424], [9.749, 0.4, 6.693], [2.838, 5.842, 6.349], [2.612, 2.522, 9.445], [8.38, 6.4, 10.742], [8.364, 8.043, 10.859], [6.639, 9.308, 7.942], [1.596, 1.596, 6.003], [2.024, 2.499, 16.922], [2.412, 4.269, 6.063], [7.593, 10.387, 11.632], [7.344, 2.042, 10.573], [9.667, 7.594, 5.7], [8.064, 9.692, 5.184], [2.823, 5.383, 9.43], [0.899, 9.18, 8.944], [7.376, 5.182, 8.194], [8.257, 6.13, 9.14], [0.406, 4.01, 12.169], [3.505, 3.885, 9.615], [3.717, 6.959, 22.882], [3.386, 8.708, 24.693], [2.238, 10.459, 24.268], [6.195, 5.209, 24.647], [-0.208, 5.277, 21.045], [8.64, 8.712, 24.691], [6.238, 10.462, 22.688], [2.278, 7.521, 18.823], [-0.426, 1.709, 23.161], [-0.184, 6.833, 18.89], [4.831, 5.208, 23.169], [5.038, 7.011, 19.005], [2.241, 3.458, 24.265], [0.943, 5.214, 24.644], [2.192, 5.176, 20.177], [6.244, 6.953, 22.686], [5.406, 8.738, 20.971], [6.382, 10.679, 20.61], [3.714, 3.459, 22.874], [3.712, 10.462, 22.883], [8.965, 6.962, 22.878], [0.942, 1.709, 24.634], [8.639, 5.214, 24.694], [1.307, 10.421, 20.605], [2.488, 8.717, 20.966], [7.494, 6.959, 24.271], [4.829, 1.711, 23.172], [8.637, 1.705, 24.689], [7.492, 3.46, 24.276], [2.632, 10.397, 19.0], [0.989, 3.463, 22.681], [1.13, 3.487, 20.483], [6.754, 2.924, 17.231], [6.244, 3.46, 22.689], [5.007, 1.754, 21.011], [8.965, 3.463, 22.885], [-0.156, 1.615, 21.037], [9.208, 1.488, 19.271], [8.958, 10.459, 22.872], [6.198, 8.709, 24.639], [8.984, 5.284, 19.245], [0.989, 10.456, 22.68], [0.993, 6.958, 22.681], [6.118, 3.525, 20.592], [6.234, 6.775, 20.547], [3.383, 1.714, 24.693], [3.877, 8.728, 19.346], [2.241, 6.958, 24.269], [5.002, 5.172, 21.056], [3.711, 1.604, 19.103], [1.207, 6.966, 20.508], [-0.486, 3.459, 19.23], [6.137, 3.655, 15.544], [2.272, 6.77, 16.044], [-0.42, 5.213, 23.166], [6.337, 1.054, 16.387], [0.945, 8.711, 24.638], [7.861, 4.583, 17.764], [-0.142, 8.669, 20.953], [7.492, 10.458, 24.27], [6.195, 1.713, 24.648], [9.265, 8.658, 19.023], [7.82, 7.278, 19.433], [3.385, 5.205, 24.688], [-0.422, 8.713, 23.163], [4.827, 8.71, 23.169], [8.879, 9.118, 17.178], [5.274, 3.168, 18.714], [8.508, 1.898, 17.487], [5.199, 10.529, 19.041], [7.478, 2.019, 20.243], [2.38, 1.774, 20.697], [10.018, 6.302, 14.085], [4.825, 1.59, 14.638], [7.921, 5.061, 14.133], [4.054, 8.826, 17.311], [3.262, 5.523, 17.855], [2.156, 2.996, 18.552], [2.214, 3.926, 16.18], [6.578, 7.186, 14.663], [7.483, 5.008, 20.552], [0.472, 9.625, 14.744], [1.744, 5.416, 14.238], [10.27, 8.38, 12.932], [1.726, 9.048, 16.681], [0.834, 1.492, 16.608], [8.106, 9.182, 13.983], [3.477, 1.669, 16.942], [6.316, 9.108, 16.777], [0.032, 10.401, 18.986], [9.27, 0.715, 15.377], [8.038, 10.126, 19.736]]}, "run_times": ["melt and quench of 2 cells with the learned potential PET-MAD, 64 runs (164 atoms): 2,915 to 5,634 s each on 4 vCPUs (AMD EPYC, Intel Xeon).", "r²SCAN relaxation, 128 runs (164 atoms): 361 to 2,056 s each on 16 vCPUs (AMD EPYC, Intel Xeon).", "HSE06 single point, 4 runs (164 atoms): 862 to 1,192 s each on 16 vCPUs (AMD EPYC)."]}